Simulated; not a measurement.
{"formula": "Fe2Rh5Al", "space_group": "Pbam", "property": "Bader charges", "method": {"name": "r²SCAN, with Bader's analysis of the density", "program": "our DFT code", "known_error": "In our tests on over 100 crystals, our DFT code's and VASP's mean charges of an element differed by 0.01 e in the median, and by about 0.3 e at most, in perchlorates, where our DFT code's match a calculation with all the electrons."}, "notes": ["Sites are numbered by element in the order of the structure's list, and are given only where an element's atoms differ by 0.05 e or more.", "A Bader charge is not an oxidation state: in a salt it's usually smaller, and in an alloy it also counts how the atoms share the space.", "Our own script averages the atoms' charges, and gives any maximum of the density on a bond between two like atoms of a non-metal or metalloid to those atoms.", "Electrons between the atoms, as in an electride, count as an atom's unless the density has a maximum there.", "The remaining notes are on the crystal's structure and ground state.", "r²SCAN puts the magnetic metals Cr, Fe and Co too low in energy beside many of their compounds, so one that has been made can seem unstable, most of all where that element is among its competing phases.", "r²SCAN can give a metal moments that are too large, or that the real one lacks, and can choose the wrong order."], "caution": "The crystal's structure or ground state is in some doubt; see the notes after the results.", "values": {"mean_charges_e": {"Fe": 0.75, "Rh": -0.71, "Al": 2.07}, "charges_of_unlike_sites_e": {"Rh1": -0.71, "Rh2": -0.88, "Rh3": -0.56}, "mean_basin_volumes_Å3": {"Fe": 10.0, "Rh": 16.6, "Al": 4.9}}, "structure": {"cell": {"a": 5.223, "b": 10.157, "c": 4.071}, "sites": [["Fe", "4g", 0.1673, 0.134, 0], ["Rh", "2b", 0, 0, 0.5], ["Rh", "4g", 0.1772, 0.3878, 0], ["Rh", "4h", 0.1151, 0.7372, 0.5], ["Al", "2d", 0, 0.5, 0.5]], "relaxed_in": "r²SCAN", "starting_structure": "a calculated one from the Alexandria database"}, "ground_state": {"method": "r²SCAN", "program": "our DFT code", "energy_above_hull_meV_per_atom": 51, "magnetic_order": "ferromagnetic"}, "notes_on_the_results": {"notes": ["The remaining notes are on the crystal's structure and ground state.", "The ground state leaves out spin–orbit coupling, which is strong on Rh, and can change or remove the moments, and with them the order and any gap."]}, "run_times": {"this_property": ["Our DFT code, r²SCAN single point with Bader charges (16 atoms, 400 k-points, spin-polarised): 88 s on 16 vCPUs (Intel Xeon)."]}}